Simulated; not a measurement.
{"material": "amorphous SiO₂/largely crystalline HfO₂ with an oxide layer of 75% Ga and 25% C", "family": "dipole layers between amorphous silica and largely crystalline hafnia", "design": {"dopant": "C", "codopant": "Ga", "share": 75}, "added_cations_1e14_per_cm2": {"C": 1.81, "Ga": 5.44}, "method": "Learned potentials made this structure. NEP89 quenched the two films, and PET-MAD relaxed them, and then, with every mass set to 25 u, melted the middle of the stack at 5000 K, held it at 3200 K for 4.5 ps, cooled it to 1400 K in 9 ps and then to 100 K, and relaxed it. r²SCAN at 500 eV (PAW, Γ point, dipole correction) then relaxed it for up to 12 steps, towards 0.12 eV/Å. Atoms tagged 0 stayed where the potentials put them, and those tagged 2 moved as one body. The undoped stacks' and crystalline oxides' values were calculated beforehand in the DFT code, with the same PAW files. A threshold shift is the vacuum step of a blank, which is the same stack with a layer of HfO₂, less this stack's. In trials with C alone, no chain of bonds joined the silica to the hafnia in 12 of 16 cells. The shift of such a cell is that of two separate faces with the oxide between them, and not of a bonded gate stack. About half of the carbon was free CO₂.", "check_against_measurements": "This method missed its check: for six elements, differences between mean shifts were 0.32 V off, where 0.25 was allowed and predicting no change gives 0.44. That supports a large change's direction, and not its size. The other quantities are unchecked. No measured shift was compared for C. No measured shift was compared for Ga.", "limits": "There is no silicon channel, gate metal or fixed charge, and the layer was put at the interface by hand. The potentials have no explicit long-range electrostatics. PET-MAD's energies favour large dipoles more than r²SCAN's do, so it probably exaggerates differences between layers. The slab's free faces can set its gap. The melt's height is fixed by an assumed volume for each oxide, which the added thickness mostly repeats.", "note": "This is one small glass. Its step scatters from glass to glass by 0.6 to 1.2 V, depending on the layer, so only the mean of many is a prediction. A state's shares are as the DFT code divides it among the atoms, and another division would give other shares.", "zero_of_the_shifts": "The blank only adds HfO₂ to HfO₂, which should shift nothing, yet its vacuum step lies 0.26 ± 0.05 V from that of the stack with no layer, for an unknown cause. So the zero of these shifts is unsure by about that much, and those from the blank were mostly more negative than the measured ones.", "threshold_shift_of_all_cells_V": {"mean": 0.051, "standard_error": 0.082, "cells": 126, "mean_from_the_stack_with_no_layer": 0.314}, "r2SCAN": {"vacuum_step_hafnia_less_silica_eV": -2.495, "slab_gap_eV": 3.096, "highest_filled_state_shares": {"Si": 0.01, "O": 0.94, "Hf": 0.0, "Ga": 0.01, "C": 0.03}, "lowest_empty_state_shares": {"Si": 0.0, "O": 0.39, "Hf": 0.61, "Ga": 0.0, "C": 0.0}, "threshold_shift_V": 1.022, "largest_force_left_eV_per_angstrom": 0.069, "dopants": {"C": {"effective_coordination_number": 2.83, "oxygen_bond_angstrom": 1.273, "share_of_its_oxygens_on_Si": 0.33, "share_of_its_oxygens_on_Hf": 0.0}, "Ga": {"effective_coordination_number": 3.96, "oxygen_bond_angstrom": 1.854, "share_of_its_oxygens_on_Si": 0.11, "share_of_its_oxygens_on_Hf": 0.63}}, "Si_O_Si_bridges": 46, "oxygens_on_one_Si": 4, "O_O_bonds": 0}, "structure_from_the_learned_potentials": {"cell_angstrom": [10.5, 10.5, 29.0], "elements": "Si Si O O O O O Si O O Si O O O Si O O O Si O O Si Si O O O O Si O O O O Si O Si O Si O Si O O O O O Si O Si Si Si O O Si Si O O O O O O Si O O O O O Si O Si Si O Si O O O O Hf O Hf Hf Hf O O O O O O Hf Hf Hf O O O Hf Hf Hf O O O O O Hf O O O O Hf Hf O O Hf O Hf O O O Hf Hf O O O Hf Hf O O Hf O Hf Hf O Hf O Hf O O O O O O O O O O O O Ga Ga O O O Ga C O O O O O O Ga O Ga O O Ga C O", "tags": "000111010100000011001001000110110001111011011111100000000101101100010110222122122112112112122112112122221111222212121212121111222122111111112222111111111111111111111", "positions_angstrom": [[7.484, 8.54, 6.22], [7.099, 0.85, 6.209], [1.597, 6.34, 5.878], [5.349, 0.236, 11.925], [6.889, 6.826, 11.768], [8.169, 10.276, 11.61], [4.735, 9.194, 8.887], [1.882, 9.204, 11.645], [6.748, 2.186, 5.342], [0.351, 9.742, 11.584], [2.865, 2.581, 6.345], [6.34, 3.605, 7.453], [8.898, 7.745, 6.267], [1.711, 3.65, 5.908], [1.023, 4.974, 6.519], [5.766, 0.5, 7.108], [2.771, 5.085, 12.266], [7.871, 4.463, 12.117], [5.43, 6.338, 5.984], [4.28, 2.982, 5.705], [7.057, 2.081, 11.892], [6.027, 9.98, 8.359], [9.657, 0.68, 8.039], [9.921, 1.718, 11.209], [5.428, 6.012, 7.599], [2.886, 7.628, 7.835], [1.308, 4.886, 8.121], [3.909, 4.03, 11.764], [1.183, 6.262, 10.54], [9.919, 5.189, 6.328], [6.605, 0.354, 9.635], [9.12, 2.687, 13.591], [6.574, 5.019, 8.236], [10.076, 2.051, 8.833], [5.82, 3.424, 5.912], [1.595, 2.802, 10.253], [6.797, 0.602, 11.255], [3.796, 2.498, 12.392], [1.648, 6.24, 12.088], [6.456, 7.503, 5.554], [3.663, 1.225, 10.141], [10.041, 4.404, 9.951], [7.07, 8.876, 7.768], [1.694, 7.578, 18.247], [6.657, 5.245, 11.407], [6.543, 4.928, 9.825], [7.674, 3.112, 13.018], [3.904, 0.972, 11.743], [9.631, 0.1, 10.945], [3.097, 2.569, 7.944], [2.08, 8.963, 5.749], [1.762, 10.338, 6.579], [2.645, 7.499, 6.23], [8.332, 1.097, 7.229], [2.472, 10.2, 8.023], [7.482, 9.965, 5.408], [10.321, 6.966, 8.278], [1.98, 7.782, 12.473], [4.007, 6.961, 5.541], [0.411, 5.664, 9.262], [2.787, 10.411, 12.284], [2.395, 1.121, 5.824], [9.536, 10.203, 9.34], [5.286, 4.766, 12.103], [0.201, 0.15, 6.908], [9.241, 6.435, 7.157], [7.943, 5.784, 7.848], [10.49, 2.823, 10.137], [3.154, 8.936, 8.756], [2.482, 8.808, 10.197], [3.031, 2.602, 9.539], [5.884, 4.93, 5.256], [5.627, 4.132, 21.728], [5.629, 7.633, 21.721], [8.154, 0.639, 21.922], [8.207, 6.09, 18.149], [8.151, 7.637, 21.919], [4.37, 0.632, 23.305], [5.617, 0.467, 19.604], [9.62, 4.135, 23.317], [2.9, 7.629, 21.912], [4.498, 8.211, 17.81], [4.283, 9.365, 19.936], [0.38, 0.645, 21.724], [7.474, 5.883, 16.173], [1.496, 5.806, 20.1], [4.372, 4.13, 23.31], [8.062, 2.343, 18.233], [2.942, 9.446, 18.405], [5.66, 2.384, 23.685], [6.469, 3.852, 17.723], [0.376, 4.132, 21.734], [9.62, 7.636, 23.306], [2.736, 5.621, 18.381], [10.476, 4.214, 19.672], [3.221, 2.378, 23.74], [1.542, 9.439, 20.057], [9.462, 2.297, 19.826], [0.412, 9.387, 23.668], [10.196, 9.423, 16.226], [1.788, 9.383, 22.201], [0.378, 7.631, 21.723], [2.904, 0.635, 21.914], [3.221, 9.38, 23.726], [6.854, 5.826, 19.899], [0.05, 0.54, 19.631], [5.575, 4.27, 19.512], [4.38, 6.027, 19.497], [8.47, 5.89, 23.738], [9.624, 0.636, 23.308], [5.631, 0.642, 21.726], [1.784, 2.382, 22.214], [7.51, 8.936, 15.867], [5.66, 9.383, 23.672], [3.81, 3.717, 18.665], [7.036, 5.885, 22.21], [2.427, 2.357, 18.254], [8.152, 4.136, 21.931], [9.5, 6.042, 19.865], [3.222, 5.885, 23.736], [5.58, 7.763, 19.533], [7.039, 9.387, 22.209], [1.581, 2.278, 20.011], [9.416, 0.83, 17.754], [8.322, 9.386, 17.502], [6.546, 2.41, 19.955], [4.369, 7.63, 23.3], [1.784, 5.88, 22.213], [8.473, 9.386, 23.737], [0.188, 7.65, 19.625], [0.411, 5.887, 23.684], [7.036, 2.386, 22.215], [6.771, 9.412, 20.172], [3.134, 6.024, 16.555], [6.952, 0.513, 18.082], [8.99, 4.215, 18.317], [7.165, 7.823, 18.277], [8.442, 2.869, 16.267], [9.693, 7.388, 17.641], [1.434, 0.495, 17.993], [8.472, 2.385, 23.744], [5.66, 5.884, 23.677], [0.412, 2.382, 23.687], [2.901, 4.131, 21.928], [7.066, 4.098, 15.868], [6.911, 7.432, 15.041], [5.144, 7.419, 14.814], [3.871, 3.853, 10.14], [2.521, 8.912, 16.297], [0.297, 0.582, 16.446], [0.385, 5.843, 14.476], [9.097, 7.258, 11.642], [1.3, 4.098, 18.094], [6.633, 3.454, 14.245], [9.522, 9.334, 19.459], [8.096, 7.289, 13.622], [0.513, 5.619, 13.192], [9.915, 3.108, 15.133], [10.409, 4.946, 15.241], [3.931, 7.619, 16.072], [0.752, 6.971, 14.92], [3.923, 0.906, 18.424], [0.845, 7.981, 16.475], [8.112, 7.148, 12.333], [0.838, 2.152, 15.823]]}, "structure_after_r2SCAN": {"cell_angstrom": [10.5, 10.5, 29.0], "elements": "Si Si O O O O O Si O O Si O O O Si O O O Si O O Si Si O O O O Si O O O O Si O Si O Si O Si O O O O O Si O Si Si Si O O Si Si O O O O O O Si O O O O O Si O Si Si O Si O O O O Hf O Hf Hf Hf O O O O O O Hf Hf Hf O O O Hf Hf Hf O O O O O Hf O O O O Hf Hf O O Hf O Hf O O O Hf Hf O O O Hf Hf O O Hf O Hf Hf O Hf O Hf O O O O O O O O O O O O Ga Ga O O O Ga C O O O O O O Ga O Ga O O Ga C O", "tags": "000111010100000011001001000110110001111011011111100000000101101100010110222122122112112112122112112122221111222212121212121111222122111111112222111111111111111111111", "positions_angstrom": [[7.484, 8.54, 6.22], [7.099, 0.85, 6.209], [1.597, 6.34, 5.878], [5.405, 0.262, 11.935], [6.978, 6.849, 11.644], [8.205, 10.281, 11.608], [4.735, 9.194, 8.887], [1.922, 9.214, 11.648], [6.748, 2.186, 5.342], [0.39, 9.744, 11.601], [2.865, 2.581, 6.345], [6.34, 3.605, 7.453], [8.898, 7.745, 6.267], [1.711, 3.65, 5.908], [1.023, 4.974, 6.519], [5.766, 0.5, 7.108], [2.813, 5.096, 12.255], [7.912, 4.495, 12.06], [5.43, 6.338, 5.984], [4.28, 2.982, 5.705], [7.119, 2.111, 11.723], [6.027, 9.98, 8.359], [9.657, 0.68, 8.039], [9.986, 1.7, 11.197], [5.428, 6.012, 7.599], [2.886, 7.628, 7.835], [1.308, 4.886, 8.121], [3.957, 4.046, 11.752], [1.263, 6.272, 10.473], [9.919, 5.189, 6.328], [6.628, 0.342, 9.615], [9.175, 2.678, 13.441], [6.574, 5.019, 8.236], [10.076, 2.051, 8.833], [5.82, 3.424, 5.912], [1.627, 2.805, 10.24], [6.837, 0.596, 11.212], [3.853, 2.515, 12.392], [1.701, 6.244, 12.013], [6.456, 7.503, 5.554], [3.703, 1.235, 10.145], [10.073, 4.408, 9.963], [7.07, 8.876, 7.768], [1.72, 7.547, 17.94], [6.68, 5.264, 11.368], [6.532, 4.893, 9.815], [7.725, 3.096, 12.874], [3.954, 0.984, 11.74], [9.672, 0.094, 10.938], [3.097, 2.569, 7.944], [2.08, 8.963, 5.749], [1.762, 10.338, 6.579], [2.645, 7.499, 6.23], [8.332, 1.097, 7.229], [2.472, 10.2, 8.023], [7.482, 9.965, 5.408], [10.321, 6.966, 8.278], [2.026, 7.776, 12.454], [4.007, 6.961, 5.541], [0.417, 5.67, 9.246], [2.839, 10.417, 12.293], [2.395, 1.121, 5.824], [9.561, 10.196, 9.339], [5.319, 4.817, 12.101], [0.201, 0.15, 6.908], [9.241, 6.435, 7.157], [7.943, 5.784, 7.848], [10.524, 2.823, 10.124], [3.154, 8.936, 8.756], [2.503, 8.822, 10.204], [3.064, 2.608, 9.534], [5.884, 4.93, 5.256], [5.642, 4.095, 21.419], [5.645, 7.596, 21.412], [8.17, 0.602, 21.613], [8.242, 6.078, 17.882], [8.167, 7.6, 21.61], [4.386, 0.595, 22.996], [5.629, 0.438, 19.295], [9.636, 4.098, 23.008], [2.916, 7.592, 21.603], [4.551, 8.197, 17.5], [4.304, 9.325, 19.638], [0.395, 0.608, 21.415], [7.471, 5.845, 15.938], [1.531, 5.782, 19.797], [4.387, 4.093, 23.002], [8.084, 2.3, 17.98], [2.986, 9.439, 18.101], [5.676, 2.348, 23.376], [6.459, 3.778, 17.454], [0.392, 4.096, 21.425], [9.636, 7.599, 22.997], [2.76, 5.586, 18.061], [10.504, 4.183, 19.37], [3.236, 2.341, 23.431], [1.578, 9.402, 19.755], [9.488, 2.26, 19.55], [0.428, 9.35, 23.359], [10.228, 9.408, 15.947], [1.804, 9.346, 21.892], [0.394, 7.594, 21.414], [2.92, 0.599, 21.606], [3.237, 9.344, 23.417], [6.868, 5.778, 19.6], [0.089, 0.513, 19.332], [5.567, 4.23, 19.213], [4.405, 5.992, 19.173], [8.486, 5.854, 23.43], [9.639, 0.6, 23.0], [5.647, 0.606, 21.417], [1.8, 2.346, 21.905], [7.532, 8.908, 15.6], [5.675, 9.347, 23.364], [3.808, 3.681, 18.351], [7.052, 5.848, 21.902], [2.422, 2.337, 17.878], [8.167, 4.099, 21.622], [9.537, 6.023, 19.583], [3.237, 5.848, 23.428], [5.601, 7.728, 19.221], [7.054, 9.35, 21.9], [1.608, 2.248, 19.673], [9.45, 0.803, 17.474], [8.354, 9.364, 17.215], [6.562, 2.37, 19.677], [4.385, 7.593, 22.992], [1.8, 5.843, 21.904], [8.489, 9.349, 23.428], [0.217, 7.628, 19.324], [0.426, 5.85, 23.376], [7.052, 2.35, 21.907], [6.784, 9.389, 19.869], [3.19, 6.009, 16.251], [6.98, 0.482, 17.797], [8.981, 4.189, 18.077], [7.203, 7.799, 18.007], [8.483, 2.84, 16.047], [9.711, 7.39, 17.373], [1.462, 0.444, 17.694], [8.488, 2.348, 23.436], [5.676, 5.847, 23.368], [0.428, 2.345, 23.379], [2.916, 4.095, 21.619], [7.077, 4.054, 15.651], [6.965, 7.391, 14.772], [5.203, 7.396, 14.509], [3.91, 3.857, 10.134], [2.573, 8.903, 16.01], [0.326, 0.562, 16.162], [0.375, 5.829, 14.298], [9.183, 7.278, 11.44], [1.306, 4.09, 17.786], [6.638, 3.347, 14.075], [9.553, 9.314, 19.191], [8.259, 7.217, 13.458], [0.507, 5.575, 13.031], [9.976, 3.129, 14.962], [10.386, 4.965, 15.094], [3.982, 7.603, 15.764], [0.764, 6.956, 14.711], [3.935, 0.881, 18.129], [0.891, 7.993, 16.21], [8.228, 7.139, 12.162], [0.907, 2.18, 15.678]]}, "run_times": ["melt and quench of 2 cells with the learned potential PET-MAD, 64 runs (165 atoms): 2,053 to 5,381 s each on 4 vCPUs (AMD EPYC, Intel Xeon).", "r²SCAN relaxation, 126 runs (165 atoms): 139 to 1,157 s each on 16 vCPUs (AMD EPYC, Intel Xeon).", "HSE06 single point, 4 runs (165 atoms): 400 to 751 s each on 16 vCPUs (AMD EPYC, Intel Xeon)."]}